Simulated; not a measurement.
{"formula": "Ti2TaAl3", "space_group": "Cmmm", "property": "Bader charges", "method": {"name": "r²SCAN, with Bader's analysis of the density", "program": "our DFT code", "known_error": "In our tests on over 100 crystals, our DFT code's and VASP's mean charges of an element differed by 0.01 e in the median, and by about 0.3 e at most, in perchlorates, where our DFT code's match a calculation with all the electrons."}, "notes": ["Sites are numbered by element in the order of the structure's list, and are given only where an element's atoms differ by 0.05 e or more.", "A Bader charge is not an oxidation state: in a salt it's usually smaller, and in an alloy it also counts how the atoms share the space.", "Our own script averages the atoms' charges, and gives any maximum of the density on a bond between two like atoms of a non-metal or metalloid to those atoms.", "Electrons between the atoms, as in an electride, count as an atom's unless the density has a maximum there.", "The values leave out spin–orbit coupling."], "structure": {"cell": {"a": 3.987, "b": 11.914, "c": 4.082}, "sites": [["Ti", "4i", 0, 0.3341, 0], ["Ta", "2a", 0, 0, 0], ["Al", "2c", 0.5, 0, 0.5], ["Al", "4j", 0, 0.1676, 0.5]], "relaxed_in": "r²SCAN", "starting_structure": "a calculated one from the Alexandria database"}, "values": {"mean_charges_e": {"Ti": 0.91, "Ta": -0.72, "Al": -0.37}, "charges_of_unlike_sites_e": {"Al1": -0.15, "Al2": -0.47}, "mean_basin_volumes_Å3": {"Ti": 12.1, "Ta": 22.3, "Al": 16.8}}, "ground_state": {"method": "r²SCAN", "program": "our DFT code", "energy_above_hull_meV_per_atom": 19, "magnetic_order": "none"}, "run_times": {"this_property": ["Our DFT code, r²SCAN single point with Bader charges (6 atoms, 864 k-points): 35 s on 4 vCPUs (AMD EPYC)."]}}